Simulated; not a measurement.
{"formula": "La5Al2Sn", "space_group": "I4/mcm", "property": "a calculation that gave no result", "of": {"calculation": "the spins' linear response", "settings": {"transition": "Curie", "functional": "r2SCAN"}}, "method": {"name": "the spins' linear response, for the crystal as relaxed in r²SCAN", "program": "dft"}, "notes": ["The remaining notes are on the crystal's structure and ground state.", "r²SCAN can give a metal moments that are too large, or that the real one lacks, and can choose the wrong order."], "structure": {"cell": {"a": 8.549, "c": 13.993}, "sites": [["La", "4c", 0, 0, 0], ["La", "16l", 0.1729, 0.6729, 0.1487], ["Al", "8h", 0.3842, 0.8842, 0], ["Sn", "4a", 0, 0, 0.25]], "relaxed_in": "r²SCAN", "starting_structure": "a calculated one from the Alexandria database"}, "ground_state": {"method": "r²SCAN", "program": "dft", "energy_above_hull_meV_per_atom": 5, "magnetic_order": "ferromagnetic"}, "notes_on_the_results": {"notes": ["The calculation in r²SCAN gave no ordering temperature. The response couldn't be completed, as happens where a moment dies on the finer mesh or the state is unstable, so there are no values."]}, "run_times": {"this_calculation": ["r²SCAN single point (16 atoms, 32 k-points, spin-polarised, light settings): 44 s on 4 vCPUs (AMD EPYC).", "r²SCAN single point with exchange couplings, stopped by an error (16 atoms, 6×6×6 k-mesh, spin-polarised): 1.9 min on 16 vCPUs (AMD EPYC).", "Together these used 34 vCPU-minutes."]}}